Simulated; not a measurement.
{"formula": "Rb4La3NpSe8", "space_group": "R-3m", "property": "orbital make-up of the electronic states", "method": {"name": "r²SCAN+rVV10, with Löwdin's projections of the states", "program": "our DFT code", "known_error": "In our tests on 61 crystals, our DFT code and VASP agreed within 0.05 eV on a centre and 1 point on a share nine times in ten, but another choice of orbitals often changes a share by 10 to 60% of itself, and typically moves a centre by 0.1 eV, or by 0.3 for an early metal's d and 0.7 for a metal's p."}, "notes": ["Our DFT code projects the states on free atoms' orbitals, made orthogonal by Löwdin's method, and our own script averages over energy, so counts and shares are approximate.", "A shell's centre is the mean energy of the middle 80% of its filled states, over all its element's atoms, and its marks are the means around their 10% and 90% points. Its count includes its share of the bonds, so a formally empty shell has one too.", "Energies are from the valence-band top, and states are counted down to −12 eV, or −17 for Rb 4p, La 5d, Np 6d and Se 4p. A shell may have gaps between its marks, so its centre is a mean and needn't be a level. Weight in a distant band can pull a mark far out, and the centre too.", "In reality the 5f states of Np are much changed by spin–orbit coupling and by correlation, which are left out, so their figures are only a rough guide.", "The shares of the highest filled and the lowest empty state are means over any states that are degenerate with them. Those within 0.3 eV can differ, since a flatter band nearby can outweigh that state.", "The rest of the states lies in shells that aren't named, such as most elements' outer s, or in no orbital, as between the atoms. Most metals' empty p shells aren't projected on, so their neighbours' counts and shares take in part of that weight.", "The d shells of La and Np are wide enough to take in part of the neighbours' states, so their weight in the filled states can be too high.", "The f shell of La is empty in the free atom, so its count is mixed in from other states, and its weight in the filled states depends much on the projection.", "These states are calculated without spin–orbit coupling, which would split Rb 4p and Se 4p.", "The remaining notes are on the crystal's structure and ground state.", "A partly filled 5f shell has several states in r²SCAN, and a calculation can end in one that is up to 0.1 eV per atom above the lowest, with another gap and another ranking of the magnetic orders.", "The ground state's moments on neptunium are the spins alone, without the orbital moments that spin–orbit coupling brings. The real moments on neptunium, and their order, may be quite different, or they may vanish.", "r²SCAN puts the filled 5f levels of neptunium too high and the empty ones too low, so the real gap may be much wider than r²SCAN's.", "With spin–orbit coupling a gap in r²SCAN+rVV10 is usually too narrow, so it needn't be nearer the real one than the gap without.", "r²SCAN+rVV10 can choose the wrong magnetic order, or give one to a crystal that really has none."], "caution": "The crystal's structure or ground state is in some doubt; see the notes after the results.", "structure": {"cell": {"a": 8.83, "c": 23.628}, "sites": [["Rb", "3a", 0, 0, 0], ["Rb", "9e", 0.5, 0, 0], ["La", "9d", 0.5, 0, 0.5], ["Np", "3b", 0, 0, 0.5], ["Se", "6c", 0, 0, 0.2353], ["Se", "18h", 0.1643, 0.8357, 0.5677]], "relaxed_in": "r²SCAN+rVV10", "starting_structure": "a calculated one from the Alexandria database"}, "values": {"filled_shells": {"Rb 4p": {"electrons_per_atom": 6.0, "centre_eV": -11.31, "lower_mark_eV": -11.8, "upper_mark_eV": -11.1}, "La 5d": {"electrons_per_atom": 1.7, "centre_eV": null, "lower_mark_eV": null, "upper_mark_eV": -2.0}, "La 4f": {"electrons_per_atom": 0.2, "centre_eV": -1.78, "lower_mark_eV": -2.7, "upper_mark_eV": -1.3}, "Np 6d": {"electrons_per_atom": 1.9, "centre_eV": null, "lower_mark_eV": null, "upper_mark_eV": -2.1}, "Np 5f": {"electrons_per_atom": 4.2, "centre_eV": -0.37, "lower_mark_eV": -1.7, "upper_mark_eV": -0.1}, "Se 4p": {"electrons_per_atom": 4.8, "centre_eV": -2.29, "lower_mark_eV": -3.2, "upper_mark_eV": -1.6}}, "shares_within_0.3_eV_of_the_valence_band_top_percent": {"Np 5f": 84, "Se 4p": 10, "La 5d": 3, "La 4f": 1, "the rest": 1}, "shares_within_0.3_eV_of_the_conduction_band_bottom_percent": {"La 5d": 54, "Np 6d": 17, "Se 4p": 7, "Np 5f": 2, "La 4f": 2, "the rest": 18}, "shares_of_the_highest_filled_state_percent": {"Np 5f": 72, "Se 4p": 24, "La 4f": 3, "the rest": 1}, "shares_of_the_lowest_empty_state_percent": {"La 5d": 51, "Np 6d": 26, "Se 4p": 6, "the rest": 17}, "other_spins_edge_below_the_valence_band_top_eV": 1.26, "other_spins_edge_above_the_conduction_band_bottom_eV": 0.14, "top_and_bottom_have_opposite_spins": false}, "ground_state": {"method": "r²SCAN+rVV10", "program": "our DFT code", "energy_above_hull_meV_per_atom": 1, "magnetic_order": "ferromagnetic", "kind_of_order_is_decided_in_this_method": false}, "notes_on_the_results": {"notes": ["Part of La 5d lies far down, among the s bands, which pull its lower mark down to −11.1 eV, and can pull its centre too, which comes out at −3.32 eV, so neither is given as a value.", "Part of Np 6d lies far down, among the s bands, which pull its lower mark down to −12.4 eV, and can pull its centre too, which comes out at −3.75 eV, so neither is given as a value.", "The highest energy at which Rb 4p holds most of the states is −10.90 eV, and the next band begins 6.95 eV above that.", "The remaining notes are on the crystal's structure and ground state.", "The magnetic order is undecided, since the lowest states are too close to rank with confidence.", "The gap depends on the order: in r²SCAN+rVV10 and on the same k-points, another state, with opposed spins and no net moment, has a gap that is 0.09 eV wider."]}, "run_times": {"this_property": ["Our DFT code, r²SCAN+rVV10 single point with density of states (16 atoms, 4×4×4 k-mesh, 8×8×8 k-mesh for the density of states, spin-polarised): 3.4 min on 16 vCPUs (Intel Xeon)."]}}